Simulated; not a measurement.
{"fragment": "C2H6", "formula": "C2H6", "face": "NiAl(100)", "about": "Part of a network of reactions for the thermal atomic layer deposition of NiAl on itself. The slab was cut from the crystal at rev-vdW-DF2's lattice (a = 2.881 Å), and is 8.6 Å thick, with its lowest 57% of atoms held and Al outermost. In rev-vdW-DF2 its surface energy is 26% above that of the lowest face that was tried, (110), at chemical potentials midway between those of the film's equilibria with its two neighbouring solids. In rev-vdW-DF2's tests of this slab with Cl, CO and an adatom, a finer k-mesh than the energies' moved an energy of adsorption by up to 0.02 eV (1.4%), a wider cell (where the site was the same) by 0.007 eV (0.4%), and more held layers by 0.03 eV (1.9%), where the percentages are of those energies' mean size.", "method": "Plane-wave PAW DFT. rev-vdW-DF2 made the structures and vibrations, from starts that learned potentials proposed, and r²SCAN+rVV10, optB88-vdW and RPBE are single points on those structures. optB88-vdW is close kin to rev-vdW-DF2, so their agreement shows little, and RPBE has no dispersion, so it binds large fragments too weakly. A star marks what is adsorbed. Each fragment is alone in its cell on a clean face, where a film that grows is crowded and rough. Energies are electronic, with no zero-point energy unless they say so. The slab is Al48Ni36, with its lowest 48 atoms held, in a cell of 1.00 nm² by 27.5 Å, with a dipole correction. Its k-mesh is 2×2 shifted for structures and 3×3 shifted for energies, which are extrapolated from a Gaussian smearing of 0.2 eV. Each energy had a search for lower electronic states. rev-vdW-DF2's also tested for a magnet, and the other methods have spin only where it found one. Free molecules and solids were relaxed in rev-vdW-DF2 too, in cells and meshes of their own, and each method has one cutoff for them and the slab. Atoms count as bonded within 1.22 times the sum of their covalent radii plus 0.1 Å, and hollows of different stacking aren't told apart. Wavenumbers are with the slab held still, so by the reduced mass the stretch of a bond to one of its atoms is too low, by up to about half where that atom is much the lighter.", "search": "The learned potential PET-MAD relaxed 40 starts, which were made by docking it at random sites. It then tried 16 changes to the lowest. Another learned potential relaxed 96 more starts. DFT relaxed 5 of the proposed structures.", "known_errors": ["Against 9 binding energies of H, O and small molecules on Ru, Rh and Ir, derived from measurements, the mean absolute error was 0.33 eV (29% of the mean size) in rev-vdW-DF2, 0.49 (43%) in r²SCAN+rVV10, 0.33 (29%) in optB88-vdW and 0.29 (25%) in RPBE. In rev-vdW-DF2, all of them were too strong. RPBE's error is mostly that of NH₃ and two alkanes, which it binds too weakly or not at all. In rev-vdW-DF2, 7 differences between them of over 0.2 eV (0.61 on average) were 25% off, and 100% had the right sign. So rev-vdW-DF2 missed our pass mark (0.2 eV and 25%, with differences under 50% off and 85% right in sign). Trends between faces are barely tested. No measured case had a halogen, a precursor or a large ligand, or was on Mo or a compound.", "A random 75 early fragments were searched again, about three times as hard and from another seed. In rev-vdW-DF2 that found a state over 0.1 eV lower (3% of a mean formation energy) in 6 of them, by at most 0.8 eV. The larger ones among them had had about 50 to 65 starts on PET-MAD, where later ones have 112."], "adsorption_energy_eV": {"reaction": "C2H6(g) → C2H6*", "rev-vdW-DF2": -0.18, "r²SCAN+rVV10": -0.18, "optB88-vdW": -0.23, "RPBE": 0.08, "range": "0.31 eV, 185% of their mean size (0.05 eV without RPBE)", "signs": "differ, but only by RPBE's"}, "formation_energy_eV": {"reaction": "2 CH4(g) → C2H6* + H2(g)", "rev-vdW-DF2": 0.53, "r²SCAN+rVV10": 0.62, "optB88-vdW": 0.49, "RPBE": 0.91, "range": "0.42 eV, 66% of their mean size (0.13 eV without RPBE)", "signs": "agree"}, "desorption": {"about": "Whole, by detailed balance with an ideal gas, assuming that every collision sticks with no barrier, on 15 sites a nm². It may react sooner. The adsorbate's atoms vibrate harmonically on a rigid slab, with imaginary modes and those under 50 cm⁻¹ raised to that, which understates the entropy of what is loosely bound.", "°C": [200, 300, 400], "rev-vdW-DF2_zero_point_change_on_adsorbing_eV": 0.0, "free_energy_of_adsorption_at_10_Pa_eV": {"rev-vdW-DF2": [0.72, 0.9, 1.07], "r²SCAN+rVV10": [0.73, 0.9, 1.08], "optB88-vdW": [0.68, 0.85, 1.03]}, "log10_rate_constant_per_s": {"rev-vdW-DF2": [11.9, 12.0, 12.1], "r²SCAN+rVV10": [11.9, 12.1, 12.1], "optB88-vdW": [11.4, 11.6, 11.8], "range": [0.5, 0.5, 0.3]}, "unbound_at_this_structure_or_too_weakly_bound_for_a_rate_in": ["RPBE"]}, "in_rev-vdW-DF2": {"bonded": "no bond to the slab", "bonds_to_the_slab_Å": "none, and the nearest contact is 2.90 Å", "own_bonds_Å": {"C1–H2": 1.1, "C1–H3": 1.1, "C1–H4": 1.1, "C1–C5": 1.52, "C5–H6": 1.1, "C5–H7": 1.1, "C5–H8": 1.1}, "bader_charge_e": -0.06, "bader_charges_e": {"C1": 0.03, "H2": -0.01, "H3": -0.01, "H4": -0.04, "C5": 0.03, "H6": -0.01, "H7": -0.04, "H8": -0.01}, "work_function_eV": {"clean": 4.22, "with_it": 4.07}, "largest_move_of_a_slab_atom_Å": 0.03, "wavenumbers_cm-1": "22i 16i 25 45 49 82 300 788 796 985 1166 1176 1354 1364 1432 1435 1443 1444 2896 2903 2966 2971 3002 3010", "structure_Å": "C1 0.00 0.00 3.75; H2 -0.83 0.72 3.67; H3 0.58 0.24 4.66; H4 0.67 0.17 2.89; C5 -0.51 -1.44 3.77; H6 0.32 -2.16 3.82; H7 -1.10 -1.67 2.87; H8 -1.17 -1.62 4.64"}, "run_times": ["a search for a fragment's poses with the learned potential PET-MAD (92 atoms): 261 s on 16 vCPUs (Intel Xeon).", "relaxations with a learned potential, and not DFT (92 atoms): 14 s on one shared H100.", "rev-vdW-DF2 relaxation of a slab, 6 runs (84 to 92 atoms): 53 to 567 s each on 16 vCPUs (AMD EPYC, Intel Xeon).", "rev-vdW-DF2 single point on a slab, with a search for lower electronic states, 3 runs (84 to 92 atoms): 37 to 490 s each on 16 vCPUs (AMD EPYC, Intel Xeon).", "r²SCAN+rVV10 single point on a slab, with a search for lower electronic states, 2 runs (84 to 92 atoms): 130 to 229 s each on 16 vCPUs (AMD EPYC, Intel Xeon).", "optB88-vdW single point on a slab, with a search for lower electronic states, 2 runs (84 to 92 atoms): 73 to 170 s each on 16 vCPUs (Intel Xeon).", "RPBE single point on a slab, with a search for lower electronic states, 2 runs (84 to 92 atoms): 35 to 44 s each on 16 vCPUs (AMD EPYC, Intel Xeon).", "rev-vdW-DF2 force constants of an adsorbate by finite differences in the DFT code, 2 runs (92 atoms): 501 to 826 s each on 16 vCPUs (Intel Xeon)."]}